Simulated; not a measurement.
{"film": "Ir", "face": "Ir(100)", "precursor": "Ir(MeCp)(chd)", "co_reactants": ["H2O"], "abbreviations": {"MeCpH": "1-methylcyclopentadiene, C6H8", "MeCp": "methylcyclopentadienyl, C6H7", "chd": "1,3-cyclohexadiene, C6H8", "C6H6": "benzene, C6H6"}, "about": "A calculated cycle of thermal atomic layer deposition (ALD), in growth on one face of the film itself, so it says nothing of nucleation on another material. Its values are calculated, and use a measurement only where they say so. The precursor and the process may never have been tried, and volatility wasn't calculated. * marks an adsorbed species, (g) a gas and (s) a solid. Formulas show which atoms are joined, and no multiple bonds.", "caveat": "In rev-vdW-DF2's tests of this slab with Cl, CO and an adatom, a finer k-mesh than the energies' moved an energy of adsorption by up to 0.009 eV (0.5%), a wider cell (where the site was the same) by 0.02 eV (0.9%), and more held layers by 0.06 eV (3.3%), where the percentages are of those energies' mean size. This face is as it was cut. A real clean Ir(100) takes on a denser, nearly hexagonal top layer, which many adsorbates undo, and which wasn't calculated.", "series": ["Thermal ALD on Ir(100) with H2O, in which the metal's precursor changes", "Thermal ALD on Ir(100) from Ir(MeCp)(chd), in which the co-reactant changes", "Thermal ALD from Ir(MeCp)(chd) and H2O, in which the film or its face changes"], "conditions": "Ir(MeCp)(chd) at 10 Pa for 2 s, then H2O at 100 Pa for 10 s, each followed by 5 s in vacuum.", "method": {"slab": "The slab was cut from the crystal at rev-vdW-DF2's lattice (a = 3.859 Å), and is 7.7 Å thick, with its lowest 60% of atoms held. In rev-vdW-DF2 its surface energy is 22% above that of the lowest face that was tried, (111).", "dft": "Plane-wave PAW DFT in our DFT code. Each adsorbed fragment and each step was calculated alone on a slab about 11 to 14 Å wide. Learned potentials proposed poses and paths, and rev-vdW-DF2 gave the structures and the adsorbates' harmonic vibrations. r²SCAN+rVV10, optB88-vdW and RPBE are single points on those. optB88-vdW is close kin to rev-vdW-DF2, so their agreement shows little. RPBE has no dispersion, and can leave a molecule unbound on those structures, which acts as a false barrier to its landing, so its kinetics means little for bulky precursors.", "network": "The steps were listed by rule: the loss of each ligand, the scissions of small fragments, chosen transfers of H and of ligands, and the ways to volatile products. A step outside that list may be faster. A metal complex or silane that any of our cycles doses is taken only in the pose in which it lands, even where a step makes it on the face. Some have a form that is lower by 0.2 to about 2 eV, so such a step can be far too slow. A larger ligand breaks down only by the one or two routes that a rough search with the learned potential PET-MAD found easiest, and takes H in one order. That choice matters: for one Ru precursor, adding other cycles' carbon fragments cut the growth 7 to 600 times, and the precursor's own deposition thousands of times.", "rates": "Harmonic transition-state theory, on the adsorbates' own modes less a saddle's lowest, with those under 50 cm⁻¹ raised to that, and ideal gases with their full entropy. There's no tunnelling, and equivalent paths count once. Diffusion and a molecule's landing in its adsorbed state are assumed to have no barrier. An atom joins or leaves a solid, with no barrier, as a bare adatom. On a flat face a lone one usually lies well above the solid, so the last ligand may leave more easily at a real step or island. A metal atom can also do so with one of the face's O, as at a kink, and in a further run with one halogen. Either can give etching, which may or may not be real. Where DFT's layers of a compound film's own elements, or of Al or Zn, gather into islands, atoms also pass straight between those and the solids, which can speed etching as well as growth, though a step's values are a lone adatom's. Other atoms first have to leave theirs.", "simulation": "Our own mean-field rate equations, with 15 sites a nm² and nothing fitted to measurements, ran from the clean face for up to 100 cycles. Residues can go on building up for thousands, so even a growth that isn't marked as still changing may later fall, or stop. By-products never return, one with a metal, Si or B but no C or H leaves no faster than its vapour pressure in that functional allows (where it isn't also a reactant, and the calculated solids and 100 Pa of O2 can make it up; RPBE's is often many powers of ten above the others', and can give false etching), and the face keeps its structure. In a cycle, residues stay on top and block the face, and a solid that their chemical potentials favour is only noted. The precursor was also run by itself, on the steps that all its cycles on this face share, and once more with its metal's carbides, nitrides, oxides and phosphides free to grow and one atomic layer of the film within reach. Any carbon of its own can also become graphite, with no barrier, in a third such run, and in no other. In those three its own O, and its N except on a nitride, are crowded as its other fragments are. No other solid has a surface of its own, so the model can miss the growth of an oxide that ends a real window. The cycles ended sooner only where they repeated exactly, or were very slow to integrate. Any others are marked as still changing if their deposit varied by over 5% plus 0.005 atoms a nm² in the last 30, unless they swing. A swing's mean can depend on the time steps. Bare foreign adatoms that are under 1e-20 a site name no solid, unless the face also holds islands of them, or bare carbon chains.", "crowding": "A fragment's binding weakens as in DFT's layers of it, or of one with the same two or more atoms other than H, and steeply beyond the densest, which a small cell can make too sharp for a large ligand. Any other, and NH3, is raised by the layer's spreading pressure times its van der Waals footprint, and if it's volatile by at most its binding. Any attraction in DFT's layers is left out, unless single atoms gather into islands. A gas with a calculated vapour pressure counts as volatile above 1e-4 Pa, a sharp switch that can itself start or stop the growth. Only this cycle's own layers lend their curves, so another cycle on this face may crowd the same fragment differently. A molecule that may lie on top of the layer takes almost no room, so one that evaporates slowly can pile up past a layer. A metal complex's saddle is raised as its reactants are, and any other by the mean of its two sides. There are no hydrogen bonds between unlike species, so NH3 and H2O are hindered too much. In 5678 of our rev-vdW-DF2 calculations of a fragment or a saddle in a layer of another, made after this rule was chosen, the mean rise was 0.52 eV, and 0.80 eV by this rule, whose mean error was 0.50 eV (77% of the rises' mean size). 40% of those layers were of O, CO, Cl or F, and 75% on pure metals. A full layer can jam, since a step's products need their whole size in it, which can give a false lack of growth. Growth can be very sensitive to those sizes: making one residue 7% smaller cut one cycle's a hundredfold, and giving fragments that differ only in H their own sizes, in place of one, moved some onsets by over 200 K, in several functionals alike. The model also assumes that H crowds only H, that bare metal atoms crowd only each other, that a co-reactant's own O, N, halogen, Si, B, Al or Zn species crowd only each other (but for O beside a halide or oxide precursor), and that all the rest crowd each other. In DFT's layers those groups do crowd each other. The assumption stands in for a real layer's defects and for reactions on top of it, so the groups' amounts can add up to more than a real face holds. One further run has a single group. Where a layer was calculated in two cells, and its lone fragment binds more strongly in the wider one than in the narrower, that gain is left out, as is any smaller repulsion."}, "checks_against_measurements": ["This model missed our pass mark against published processes (70% of each outcome right, and temperatures within 50 K, better than guessing their median and 75% in order). So did an earlier version, whose cases guided its changes. It ran at its own doses, on flat faces, and is fitted to no case, but wasn't built blind to any. Growth counted, self-limited or not, at any temperature that the paper tried, unless one foreign solid stayed favoured. The figures are rev-vdW-DF2's. Its new cases are too few for a pass. Of 6 processes that grew the metal, it grew it in 3, but all of those are just old cases with one more dose. In 6 that grew an oxide or a nitride, it grew no metal, but nothing else either. For 7 precursors, its temperatures of decomposition were a mean 219 K from the published ones (42% of the absolute temperature; +162 K with its sign), or 120 K (23%; +40 K) if their carbon can become graphite, against 85 K for guessing their median. Many of the published ones are only upper bounds, and one is disputed. On the old cases, which are no test of the changes, it grew the metal in 19 of the 24 that did (RPBE in 4, and rev-vdW-DF2 in 2 if every adsorbate crowds every other), and wrongly in 3 of the 11 that didn't. It was off by 78 K (16%; +58 K) in 18 lowest reported temperatures of growth, against 47 K for guessing, and by 267 K (50%; +255 K) in 8 of decomposition, or 126 K (24%; +37 K) with graphite, against 86 K. Temperatures outside 50 to 650 °C count as those ends, and without graphite 9 of the 15 precursors didn't decompose below 650 °C. Most of the processes that grew the metal burn the ligands of Ru, Rh or Ir, and none confirms the model's growth from a chloride, or of a silicide or an aluminide.", "The model also missed our pass mark on published processes for Co, Cu, Ni, Pt, W and four nitrides, with no silicide or aluminide among them. They were listed beforehand, but the model was then changed after runs on closely related cycles, and a few weren't calculated. In rev-vdW-DF2 it grew the metal in 13 of 15 that did (7 if every adsorbate crowds every other, and 4 in RPBE), though two of those were only a Cu precursor's own decomposition. The count stayed at 13 until more of nitrogen's steps were added, which made it 14, but that came after these results had been seen, so the gain is no test. It grew the metal in just 2 of 12 more that had been set aside as poorer tests. It grew a conducting nitride in 2 of 10 that did, and only from 450 °C. Of 28 that gave an oxide, another nitride or nothing, it wrongly grew the conductor in 11 (4 with that crowding), and nothing in 14. With O₂ or O₃ as the only co-reactant, all 12 processes of Co, Cu, Ni and W really gave oxides, but it gave the metal in 7. It was off by a mean 122 K (23% of the absolute temperature; +89 K with its sign) in 11 lowest reported temperatures of growth, most of all on the nitrides, against 79 K for guessing their median. In 11 temperatures of decomposition, many only bounds and none on Cu or Ni, it was off by 264 K (51%; +264 K), or 135 K (26%; +84 K) with graphite, against 66 K. Those figures count as 650 °C the 2 that didn't grow below that, and the 7 that didn't decompose (1 with graphite).", "Against the tabulated enthalpies of 26 whole reactions of 12 precursors (halides, carbonyls and RuO₄), for each molecule of precursor, the mean absolute error was 1.57 eV (47% of the mean size) in rev-vdW-DF2, 1.59 (47%) in r²SCAN+rVV10, 1.94 (57%) in optB88-vdW and 1.76 (52%) in RPBE. Every one was too far uphill in every method, so the methods' spread doesn't show this error. VASP repeated three of them in all but RPBE, and was a further 0.05 to 0.36 eV uphill (2% to 13% of the error). In rev-vdW-DF2, 93 differences between them of over 0.3 eV (5.1 on average) were 15% off, and 95% had the right sign. So rev-vdW-DF2 missed our pass mark (0.5 eV and 15%). For 3 that burn two precursors' ligands, the mean absolute error was 5.53 eV (8.9% of the mean size) in rev-vdW-DF2, 4.46 (7.1%) in r²SCAN+rVV10, 5.67 (9.1%) in optB88-vdW and 4.88 (7.8%) in RPBE. So rev-vdW-DF2 missed our pass mark (the same).", "Against 15 barriers of small molecules on Ru, Rh, Ir and NiAl, derived from measurements (three are those of functionals that match molecular beams, one of them RPBE), the mean absolute error was 0.41 eV (46% of the mean size) in rev-vdW-DF2, 0.50 (55%) in r²SCAN+rVV10, 0.35 (39%) in optB88-vdW and 0.16 (18%) in RPBE. On average rev-vdW-DF2 put the 7 from the gas 0.56 eV (77%) too low, the 5 splittings on the surface 0.29 eV (31%) too low and the 3 recombinations 0.28 eV (22%) too high. In rev-vdW-DF2, 29 differences between them of over 0.2 eV (0.87 on average) were 58% off, and 86% had the right sign. So rev-vdW-DF2 missed our pass mark (0.2 eV and 25%, with differences under 50% off and 85% right in sign). RPBE met it. Trends between faces are barely tested. No measured case had a halogen, a precursor or a large ligand, or was on Mo or a silicide.", "Against 9 binding energies of H, O and small molecules on Ru, Rh and Ir, derived from measurements, the mean absolute error was 0.33 eV (29% of the mean size) in rev-vdW-DF2, 0.49 (43%) in r²SCAN+rVV10, 0.33 (29%) in optB88-vdW and 0.29 (25%) in RPBE. In rev-vdW-DF2, all of them were too strong. RPBE's error is mostly that of NH₃ and two alkanes, which it binds too weakly or not at all. In rev-vdW-DF2, 7 differences between them of over 0.2 eV (0.61 on average) were 25% off, and 100% had the right sign. So rev-vdW-DF2 missed our pass mark (0.2 eV and 25%, with differences under 50% off and 85% right in sign). Trends between faces are barely tested. No measured case had a halogen, a precursor or a large ligand, or was on Mo or a compound."], "this_network": {"fragments": 87, "steps": {"with a saddle": 114, "with an estimated top": 2, "dropped, since a fragment of theirs falls apart by itself": 1, "left out for want of a value": 2}, "layers": 12, "left_out": ["Ir(MeCp)(chd)* → Ir(MeCp)* + chd*", "C2H5* → CH3* + CH2*"]}, "how_steps_are_given": "Each functional's list is the reaction energy and the barrier (electronic, in eV), and log10 of the rate constant per second at 200, 300 and 400 °C. All are for the bare face, and count from reactants that lie apart, so crowding changes them. A rate is the constant times each reactant's coverage, and a landing's is for one site at its dose's pressure. The bonds and the prefactor are rev-vdW-DF2's, and the prefactor goes with the electronic barrier at 300 °C. The lists of fastest steps rank only scissions, chosen transfers and desorption, and not additions or most other reverse steps, which may be faster.", "cycle": {"simulation": "rev-vdW-DF2's at 325 °C", "outcome": "self-limited growth", "its last cycle's balance for each Ir atom, to two figures, without traces but with side reactions, which an endless supply of gas can make huge": "Ir(MeCp)(chd)(g) + 12 H2O(g) → Ir(s) + C6H6(g) + 5.9 CO2(g) + 16 H2(g)", "route": "One closed route along that cycle's net flows, for one unit of Ir. Others run beside it, so its net reaction needn't be the balance.", "net": {"reaction": "Ir(MeCp)(chd)(g) + 12 H2O(g) → Ir(s) + C6H6(g) + 6 CO2(g) + 33/2 H2(g)", "electronic energy, and free energy at 200, 300 and 400 °C with each gas at 1 bar, in eV": {"rev-vdW-DF2": [4.69, -3.74, -4.89, -6.08], "r²SCAN+rVV10": [6.02, -2.41, -3.56, -4.75], "optB88-vdW": [3.92, -4.51, -5.65, -6.84], "RPBE": [4.09, -4.34, -5.49, -6.68]}, "agreement": "The functionals agree on the sign at 300 °C, where they differ by up to 2.09 eV, or 43% of its mean size.", "by_other_methods": {"about": "Enthalpy at 298 K, partly from measurement. The gases and the solid's free atoms are in each method, in Gaussians, with rev-vdW-DF2's vibrations. The atoms condense by their elements' measured enthalpies of sublimation (CRC Handbook, 2000), and a compound forms from its elements in rev-vdW-DF2. It has no spin–orbit coupling, whose lowering of a heavy atom would put deposition further downhill. No rate or simulation uses it. Against the tabulated enthalpies of 12 reductions of gaseous halides and oxides by H₂, the mean absolute error was 0.46 eV (20% of the mean size) in ωB97M-V, 0.55 (23%) in ωB97M(2) and 0.35 (15%) in CCSD(T). So ωB97M-V missed our pass mark (0.5 eV and 15%). On the 26 reactions by which the slabs' methods were checked, the mean absolute error was 0.72 eV (21% of the mean size) in ωB97M-V, 0.85 (25%) in ωB97M(2) and 0.32 (9.4%) in CCSD(T). On the 3 that burn ligands, the mean absolute error was 1.68 eV (2.7% of the mean size) in ωB97M-V, 1.68 (2.7%) in ωB97M(2) and 0.32 (2.1%) in CCSD(T) (on the 1 that gave a value). No scored case had Rh or Ir.", "enthalpy_at_25_°C_eV": {"CCSD(T)": 4.77, "ωB97M-V": 4.54, "ωB97M(2)": 4.91}}}, "doses": [{"dose": "Ir(MeCp)(chd)", "sum": "Ir(MeCp)(chd)(g) → Ir(s) + C6H6(g) + 1/2 CCHCHC* + CCHCC* + 7/2 H2(g)", "steps": [{"step": "Ir(MeCp)(chd)(g) → Ir(MeCp)(chd)*", "rev-vdW-DF2": [-4.62, 0.0, 3.6, 3.6, 3.6], "r²SCAN+rVV10": [-5.21, 0.0, 3.6, 3.6, 3.6], "optB88-vdW": [-4.53, 0.0, 3.6, 3.6, 3.6], "RPBE": [-1.92, 0.0, 3.6, 3.6, 3.6]}, {"step": "Ir(MeCp)(chd)* → Ir(cyclo[CH2CHCHCHCHCH])(MeCp)* + H*", "note": "Its top is the highest of several saddles.", "rev-vdW-DF2": [-1.23, 0.22, 11.9, 12.0, 12.0], "r²SCAN+rVV10": [-1.51, 0.04, 13.0, 13.1, 13.1], "optB88-vdW": [-1.07, 0.42, 9.8, 10.2, 10.5], "RPBE": [-0.51, 0.82, 5.6, 6.7, 7.5], "bonds_at_the_saddle": "C–H 1.34 Å", "log10_prefactor": 13.9}, {"step": "Ir(cyclo[CH2CHCHCHCHCH])(MeCp)* → Ir(MeCp)* + cyclo[CH2CHCHCHCHCH]*", "rev-vdW-DF2": [-0.87, 0.41, 8.2, 9.0, 9.6], "r²SCAN+rVV10": [-0.87, 0.44, 7.9, 8.7, 9.3], "optB88-vdW": [-1.0, 0.37, 8.6, 9.3, 9.8], "RPBE": [-1.75, 0.37, 8.6, 9.3, 9.8], "bonds_at_the_saddle": "Ir–C 3.31 Å", "log10_prefactor": 12.6}, {"step": "Ir(MeCp)* → Ir(cyclo[C(CH2)CHCHCHCH])* + H*", "rev-vdW-DF2": [-0.53, 0.58, 6.7, 7.5, 8.0], "r²SCAN+rVV10": [-0.66, 0.55, 7.0, 7.7, 8.2], "optB88-vdW": [-0.38, 0.75, 4.9, 6.0, 6.8], "RPBE": [0.29, 1.29, -0.9, 1.2, 2.7], "bonds_at_the_saddle": "C–H 1.41 Å", "log10_prefactor": 12.6}, {"step": "Ir(cyclo[C(CH2)CHCHCHCH])* → Ir* + cyclo[C(CH2)CHCHCHCH]*", "rev-vdW-DF2": [0.02, 1.48, -2.6, 0.2, 2.2], "r²SCAN+rVV10": [0.04, 1.49, -2.7, 0.1, 2.1], "optB88-vdW": [-0.03, 1.45, -2.2, 0.5, 2.4], "RPBE": [0.0, 1.56, -3.5, -0.5, 1.5], "bonds_at_the_saddle": "Ir–C 2.76 Å", "log10_prefactor": 13.2}, {"step": "cyclo[CH2CHCHCHCHCH]* → C6H6* + H*", "rev-vdW-DF2": [-0.67, 0.59, 7.9, 8.9, 9.6], "r²SCAN+rVV10": [-0.79, 0.56, 8.3, 9.2, 9.8], "optB88-vdW": [-0.61, 0.67, 7.1, 8.2, 9.0], "RPBE": [-0.57, 0.66, 7.2, 8.3, 9.0], "bonds_at_the_saddle": "C–H 1.33 Å", "log10_prefactor": 14.1}, {"step": "cyclo[C(CH2)CHCHCHCH]* → cyclo[C(CH)CHCHCHCH]* + H*", "rev-vdW-DF2": [0.1, 0.78, 6.2, 7.4, 8.2], "r²SCAN+rVV10": [0.04, 0.77, 6.3, 7.4, 8.3], "optB88-vdW": [0.23, 0.91, 4.8, 6.2, 7.2], "RPBE": [0.24, 0.91, 4.8, 6.2, 7.2], "bonds_at_the_saddle": "C–H 1.53 Å", "log10_prefactor": 14.2}, {"step": "C6H6* → C6H6(g)", "rev-vdW-DF2": [3.11, 3.11, -15.5, -9.8, -5.8], "r²SCAN+rVV10": [3.58, 3.58, -20.5, -13.9, -9.3], "optB88-vdW": [2.9, 2.9, -13.3, -8.0, -4.3], "RPBE": [1.42, 1.42, 2.5, 5.0, 6.8], "log10_prefactor": 17.5}, {"step": "cyclo[C(CH)CHCHCHCH]* → CHCHCHCHCCH*", "rev-vdW-DF2": [-0.37, 0.8, 5.0, 6.4, 7.4], "r²SCAN+rVV10": [-0.49, 0.8, 5.0, 6.5, 7.5], "optB88-vdW": [-0.37, 0.82, 4.7, 6.2, 7.3], "RPBE": [-0.37, 0.81, 4.9, 6.3, 7.4], "bonds_at_the_saddle": "C–C 1.97 Å", "log10_prefactor": 13.5}, {"step": "CHCHCHCHCCH* → CHCHCCHCCH* + H*", "rev-vdW-DF2": [-0.09, 0.67, 7.7, 8.7, 9.4], "r²SCAN+rVV10": [-0.19, 0.64, 8.1, 9.0, 9.7], "optB88-vdW": [-0.01, 0.78, 6.6, 7.8, 8.7], "RPBE": [-0.01, 0.75, 6.9, 8.0, 8.8], "bonds_at_the_saddle": "C–H 1.39 Å", "log10_prefactor": 14.6}, {"step": "CHCHCCHCCH* → CHCHCCHCC* + H*", "rev-vdW-DF2": [0.18, 0.94, 4.5, 6.1, 7.2], "r²SCAN+rVV10": [0.07, 0.92, 4.7, 6.2, 7.3], "optB88-vdW": [0.25, 1.0, 3.9, 5.5, 6.7], "RPBE": [0.23, 0.98, 4.1, 5.7, 6.9], "bonds_at_the_saddle": "C–H 1.48 Å", "log10_prefactor": 14.3}, {"step": "CHCHCCHCC* → CCHCC* + C2H2*", "rev-vdW-DF2": [0.06, 1.3, -0.1, 2.2, 3.9], "r²SCAN+rVV10": [0.03, 1.33, -0.4, 2.0, 3.6], "optB88-vdW": [0.06, 1.31, -0.2, 2.1, 3.8], "RPBE": [0.02, 1.31, -0.2, 2.1, 3.8], "bonds_at_the_saddle": "C–C 2.07 Å", "log10_prefactor": 13.6}, {"step": "C2H2* → CHC* + H*", "rev-vdW-DF2": [0.21, 0.94, 4.5, 6.1, 7.2], "r²SCAN+rVV10": [0.11, 0.92, 4.7, 6.2, 7.3], "optB88-vdW": [0.27, 1.0, 3.9, 5.6, 6.8], "RPBE": [0.26, 0.98, 4.1, 5.7, 6.9], "bonds_at_the_saddle": "C–H 1.47 Å", "log10_prefactor": 14.3}, {"step": "2 CHC* → CCHCHC*", "times": "1/2", "rev-vdW-DF2": [0.29, 1.6, -4.2, -1.2, 0.9], "r²SCAN+rVV10": [0.35, 1.71, -5.4, -2.2, 0.0], "optB88-vdW": [0.3, 1.59, -4.2, -1.2, 0.9], "RPBE": [0.27, 1.64, -4.6, -1.6, 0.6], "bonds_at_the_saddle": "C–C 2.00 Å", "log10_prefactor": 12.8}, {"step": "2 H* → H2*, with no saddle by assumption", "times": "7/2", "note": "Many starts of H2* fell apart as they relaxed on the learned potential PET-MAD, so the simulation lets it split and rejoin with no saddle, beside any path that has one. DFT didn't test that.", "reaction_energy_eV": {"rev-vdW-DF2": 1.24, "r²SCAN+rVV10": 1.51, "optB88-vdW": 1.13, "RPBE": 1.04}}, {"step": "H2* → H2(g)", "times": "7/2", "rev-vdW-DF2": [0.05, 0.05, 11.7, 11.6, 11.6], "r²SCAN+rVV10": [0.07, 0.07, 11.5, 11.5, 11.4], "optB88-vdW": [0.06, 0.06, 11.5, 11.5, 11.5], "RPBE": [-0.03, 0.0, 12.6, 12.3, 12.2], "log10_prefactor": 12.1}, {"step": "Ir* → Ir(s)", "reaction_energy_eV": {"rev-vdW-DF2": -0.85, "r²SCAN+rVV10": -0.91, "optB88-vdW": -0.74, "RPBE": -0.7}}]}, {"dose": "H2O", "sum": "1/2 CCHCHC* + CCHCC* + 12 H2O(g) → 6 CO2(g) + 13 H2(g)", "steps": [{"step": "CCHCHC* → 2 CHC*", "times": "1/2", "rev-vdW-DF2": [-0.29, 1.3, 0.1, 2.4, 4.0], "r²SCAN+rVV10": [-0.35, 1.35, -0.5, 1.9, 3.6], "optB88-vdW": [-0.3, 1.29, 0.2, 2.5, 4.1], "RPBE": [-0.27, 1.37, -0.6, 1.8, 3.5], "bonds_at_the_saddle": "C–C 2.00 Å", "log10_prefactor": 13.9}, {"step": "H2O(g) → H2O*", "times": "12", "rev-vdW-DF2": [-0.56, 0.0, 5.3, 5.2, 5.2], "r²SCAN+rVV10": [-0.72, 0.0, 5.3, 5.2, 5.2], "optB88-vdW": [-0.56, 0.0, 5.3, 5.2, 5.2], "RPBE": [-0.14, 0.0, 4.3, 4.3, 4.3]}, {"step": "CHC* → CH* + C*", "times": "3", "rev-vdW-DF2": [-0.58, 1.35, -0.8, 1.6, 3.3], "r²SCAN+rVV10": [-0.71, 1.35, -0.9, 1.6, 3.3], "optB88-vdW": [-0.47, 1.4, -1.4, 1.1, 2.9], "RPBE": [-0.56, 1.35, -0.8, 1.6, 3.3], "bonds_at_the_saddle": "C–C 1.95 Å", "log10_prefactor": 13.5}, {"step": "CHCCHC* → 2 CHC*", "rev-vdW-DF2": [-0.23, 1.36, -0.3, 2.1, 3.9], "r²SCAN+rVV10": [-0.32, 1.38, -0.5, 1.9, 3.7], "optB88-vdW": [-0.22, 1.4, -0.8, 1.7, 3.5], "RPBE": [-0.25, 1.36, -0.3, 2.1, 3.9], "bonds_at_the_saddle": "C–C 1.84 Å", "log10_prefactor": 14.1}, {"step": "CO2* → CO2(g)", "times": "6", "rev-vdW-DF2": [0.3, 0.3, 13.0, 13.1, 13.1], "r²SCAN+rVV10": [0.59, 0.59, 10.5, 11.6, 12.3], "optB88-vdW": [0.24, 0.24, 13.0, 13.1, 13.1], "RPBE": [-0.64, 0.0, 13.0, 13.1, 13.1], "log10_prefactor": 15.7}, {"step": "HCO* → CO* + H*", "times": "6", "rev-vdW-DF2": [-0.87, 0.71, 7.1, 8.4, 9.3], "r²SCAN+rVV10": [-0.95, 0.84, 5.7, 7.2, 8.3], "optB88-vdW": [-0.91, 0.65, 7.7, 8.9, 9.7], "RPBE": [-1.19, 0.41, 10.3, 11.0, 11.5], "bonds_at_the_saddle": "C–H 1.17 Å", "log10_prefactor": 14.6}, {"step": "CCHCC* + H* → CHCCHC*", "rev-vdW-DF2": [-0.35, 0.7, 5.6, 6.9, 7.8], "r²SCAN+rVV10": [-0.25, 0.77, 4.8, 6.2, 7.3], "optB88-vdW": [-0.39, 0.7, 5.6, 6.9, 7.8], "RPBE": [-0.42, 0.69, 5.7, 7.0, 7.9], "bonds_at_the_saddle": "C–H 1.51 Å", "log10_prefactor": 13.0}, {"step": "C* + H* → CH*", "times": "3", "rev-vdW-DF2": [-0.09, 0.95, 3.2, 4.9, 6.2], "r²SCAN+rVV10": [-0.01, 1.04, 2.1, 4.1, 5.5], "optB88-vdW": [-0.13, 0.96, 3.1, 4.9, 6.1], "RPBE": [-0.14, 0.94, 3.3, 5.0, 6.2], "bonds_at_the_saddle": "C–H 1.46 Å", "log10_prefactor": 13.3}, {"step": "2 H* → H2*, with no saddle by assumption", "times": "13", "values": "as above"}, {"step": "H2* → H2(g)", "times": "13", "values": "as above"}, {"step": "CO* + O* → CO2*", "times": "6", "rev-vdW-DF2": [0.86, 0.95, 2.3, 4.0, 5.2], "r²SCAN+rVV10": [0.84, 1.04, 1.4, 3.3, 4.6], "optB88-vdW": [0.95, 1.0, 1.4, 3.2, 4.5], "RPBE": [1.14, 1.14, -0.6, 1.6, 3.1], "bonds_at_the_saddle": "C–O 1.71 Å", "log10_prefactor": 12.4}, {"step": "H2O* + O* → 2 OH*", "times": "12", "rev-vdW-DF2": [-0.47, 0.0, 13.0, 13.1, 13.1], "r²SCAN+rVV10": [-0.59, 0.0, 13.0, 13.1, 13.1], "optB88-vdW": [-0.47, 0.0, 13.0, 13.1, 13.0], "RPBE": [-0.35, 0.0, 12.8, 12.4, 12.2], "bonds_at_the_saddle": "O–H 1.22 Å, H–O 1.22 Å", "log10_prefactor": 13.1}, {"step": "OH* → H* + O*", "times": "24", "rev-vdW-DF2": [0.02, 0.84, 6.2, 7.4, 8.3], "r²SCAN+rVV10": [0.02, 0.94, 5.1, 6.5, 7.5], "optB88-vdW": [0.04, 0.9, 5.6, 6.9, 7.9], "RPBE": [0.07, 0.91, 5.4, 6.8, 7.7], "bonds_at_the_saddle": "O–H 1.40 Å", "log10_prefactor": 14.8}, {"step": "CH* + O* → HCO*", "times": "6", "rev-vdW-DF2": [0.26, 0.91, 2.9, 4.6, 5.8], "r²SCAN+rVV10": [0.32, 1.0, 1.9, 3.8, 5.1], "optB88-vdW": [0.23, 0.84, 3.7, 5.2, 6.3], "RPBE": [0.28, 0.93, 2.7, 4.4, 5.7], "bonds_at_the_saddle": "C–O 1.99 Å", "log10_prefactor": 12.6}]}]}, "competing_reactions": {"fastest_steps_of_each_reactant_and_ligand": {"Ir(MeCp)(chd)*": [{"step": "Ir(MeCp)(chd)* → Ir(cyclo[CH2CHCHCHCHCH])(MeCp)* + H*", "values": "as above"}, {"step": "Ir(MeCp)(chd)* → Ir(chd)* + (MeCp)*", "rev-vdW-DF2": [-1.13, 0.67, 6.4, 7.7, 8.5], "r²SCAN+rVV10": [-1.21, 0.65, 6.6, 7.8, 8.7], "optB88-vdW": [-1.16, 0.59, 7.3, 8.4, 9.2], "RPBE": [-1.43, 0.43, 8.9, 9.7, 10.3], "bonds_at_the_saddle": "Ir–C 3.27 Å", "log10_prefactor": 13.5}, {"step": "Ir(MeCp)(chd)* → Ir(cyclo[C(CH2)CHCHCHCH])(chd)* + H*", "rev-vdW-DF2": [-1.39, 0.78, 5.8, 7.0, 7.9], "r²SCAN+rVV10": [-1.63, 0.74, 6.2, 7.4, 8.2], "optB88-vdW": [-1.29, 0.86, 5.0, 6.3, 7.3], "RPBE": [-0.93, 0.91, 4.4, 5.9, 6.9], "bonds_at_the_saddle": "C–H 1.37 Å", "log10_prefactor": 13.9}, {"step": "Ir(MeCp)(chd)* → Ir(MeCp)(chd)(g)", "rev-vdW-DF2": [4.62, 4.62, -29.2, -20.7, -14.7], "r²SCAN+rVV10": [5.21, 5.21, -35.6, -26.0, -19.2], "optB88-vdW": [4.53, 4.53, -28.2, -19.9, -14.1], "RPBE": [1.92, 1.92, -0.5, 3.0, 5.4], "log10_prefactor": 19.9}], "H2O*": [{"step": "H2O* + O* → 2 OH*", "values": "as above"}, {"step": "H2O* → H2O(g)", "rev-vdW-DF2": [0.56, 0.56, 9.5, 10.3, 10.9], "r²SCAN+rVV10": [0.72, 0.72, 7.8, 9.0, 9.7], "optB88-vdW": [0.56, 0.56, 9.5, 10.3, 10.9], "RPBE": [0.14, 0.14, 13.0, 13.1, 13.1], "log10_prefactor": 15.3}, {"step": "H2O* → OH* + H*", "rev-vdW-DF2": [-0.44, 0.7, 6.1, 7.1, 7.8], "r²SCAN+rVV10": [-0.57, 0.77, 5.3, 6.5, 7.2], "optB88-vdW": [-0.43, 0.71, 5.9, 7.0, 7.7], "RPBE": [-0.27, 0.77, 5.3, 6.4, 7.2], "bonds_at_the_saddle": "O–H 1.46 Å", "log10_prefactor": 13.2}], "(MeCp)*": [{"step": "(MeCp)* → cyclo[C(CH2)CHCHCHCH]* + H*", "rev-vdW-DF2": [-0.45, 0.55, 7.6, 8.5, 9.1], "r²SCAN+rVV10": [-0.57, 0.52, 8.0, 8.8, 9.3], "optB88-vdW": [-0.39, 0.62, 6.8, 7.8, 8.5], "RPBE": [-0.3, 0.67, 6.3, 7.4, 8.2], "bonds_at_the_saddle": "C–H 1.31 Å", "log10_prefactor": 13.3}], "chd*": [{"step": "chd* → cyclo[CH2CHCHCHCHCH]* + H*", "rev-vdW-DF2": [-0.93, 0.12, 12.5, 12.6, 12.6], "r²SCAN+rVV10": [-1.1, 0.04, 13.0, 13.1, 13.1], "optB88-vdW": [-0.86, 0.19, 11.8, 12.0, 12.1], "RPBE": [-0.76, 0.24, 11.3, 11.6, 11.8], "bonds_at_the_saddle": "C–H 1.39 Å", "log10_prefactor": 13.7}, {"step": "chd* → chd(g)", "rev-vdW-DF2": [2.98, 2.98, -13.1, -7.6, -3.8], "r²SCAN+rVV10": [3.4, 3.4, -17.4, -11.2, -6.8], "optB88-vdW": [2.84, 2.84, -11.6, -6.3, -2.7], "RPBE": [1.36, 1.36, 4.2, 6.7, 8.4], "log10_prefactor": 18.7}]}, "the_precursor_alone": {"about": "One dose and purge of the precursor on the clean face at 400 °C, in rev-vdW-DF2's simulation.", "gases_given_off_less_taken_up_per_nm2": {"H2(g)": 11, "Ir(MeCp)(chd)(g)": -2.8, "C6H6(g)": 2.7, "cyclo[C(CH2)CHCHCHCH](g)": 0.07}, "left_on_each_nm2": {"CCHCC*": 3.9, "CCCHCHCC*": 0.22}, "one_of_its_routes": "Ir(MeCp)(chd)(g) → Ir(s) + C6H6(g) + 3/2 CCHCC* + 15/4 H2(g)", "steps": [{"step": "Ir(MeCp)(chd)(g) → Ir(MeCp)(chd)*", "values": "as above"}, {"step": "Ir(MeCp)(chd)* → Ir(cyclo[CH2CHCHCHCHCH])(MeCp)* + H*", "values": "as above"}, {"step": "Ir(cyclo[CH2CHCHCHCHCH])(MeCp)* → Ir(MeCp)* + cyclo[CH2CHCHCHCHCH]*", "values": "as above"}, {"step": "Ir(MeCp)* → Ir(cyclo[C(CH2)CHCHCHCH])* + H*", "values": "as above"}, {"step": "Ir(cyclo[C(CH2)CHCHCHCH])* → Ir* + cyclo[C(CH2)CHCHCHCH]*", "values": "as above"}, {"step": "cyclo[CH2CHCHCHCHCH]* → C6H6* + H*", "values": "as above"}, {"step": "cyclo[C(CH2)CHCHCHCH]* → cyclo[C(CH)CHCHCHCH]* + H*", "values": "as above"}, {"step": "C6H6* → C6H6(g)", "values": "as above"}, {"step": "cyclo[C(CH)CHCHCHCH]* → CHCHCHCHCCH*", "values": "as above"}, {"step": "CHCHCHCHCCH* → CHCHCCHCCH* + H*", "values": "as above"}, {"step": "CHCHCCHCCH* → CHCHCCHCC* + H*", "values": "as above"}, {"step": "CHCHCCHCC* → CCHCC* + C2H2*", "values": "as above"}, {"step": "C2H2* → CHC* + H*", "values": "as above"}, {"step": "CHC* → C2* + H*", "times": "1/2", "rev-vdW-DF2": [0.73, 1.34, 0.0, 2.3, 3.9], "r²SCAN+rVV10": [0.7, 1.37, -0.4, 2.0, 3.7], "optB88-vdW": [0.73, 1.35, -0.1, 2.2, 3.9], "RPBE": [0.8, 1.4, -0.7, 1.7, 3.4], "bonds_at_the_saddle": "C–H 1.58 Å", "log10_prefactor": 14.1}, {"step": "CHC* + C2* → CCHCC*", "times": "1/2", "rev-vdW-DF2": [-0.15, 1.32, -1.1, 1.3, 3.0], "r²SCAN+rVV10": [-0.13, 1.36, -1.7, 0.9, 2.7], "optB88-vdW": [-0.12, 1.32, -1.2, 1.3, 3.0], "RPBE": [-0.13, 1.35, -1.6, 1.0, 2.8], "bonds_at_the_saddle": "C–C 2.11 Å", "log10_prefactor": 12.9}, {"step": "2 H* → H2*, with no saddle by assumption", "times": "15/4", "values": "as above"}, {"step": "H2* → H2(g)", "times": "15/4", "values": "as above"}, {"step": "Ir* → Ir(s)", "values": "as above"}]}, "by_thermodynamics": {"about": "Each reactant's most favourable overall reaction by itself or with the film, whatever its rate, among the calculated solids and this network's gases, by rev-vdW-DF2's free energy at 300 °C.", "Ir(MeCp)(chd)": {"reaction": "Ir(MeCp)(chd)(g) → Ir(s) + 33/4 C(s) + 15/4 CH4(g)", "electronic energy, and free energy at 200, 300 and 400 °C with each gas at 1 bar, in eV": {"rev-vdW-DF2": [-5.45, -7.22, -7.55, -7.87], "r²SCAN+rVV10": [-5.63, -7.41, -7.73, -8.05], "optB88-vdW": [-5.64, -7.41, -7.74, -8.06], "RPBE": [-4.45, -6.23, -6.56, -6.87]}, "agreement": "The functionals agree on the sign at 300 °C, where they differ by up to 1.18 eV, or 16% of its mean size."}, "H2O": "none"}, "decomposition_in_the_gas": {"method": "Single points in Gaussian bases in our DFT code, on PBE0-D3(BJ) structures, for the single steps that a search with the learned potential OrbMol-v2 found likeliest. Saddles have transition-state theory's rates, and bonds that break without one a ceiling, from rejoining at every collision. The rates are for 10 Pa of the vapour in 100 Pa of N2, and are forward ones alone, so less is lost where the products rejoin. Surfaces, chains and routes of several steps aren't counted, and can be far faster. Against 5 measured rates of silanes' and aluminium alkyls' eliminations at high pressure, the rates were off by a mean factor of 18.1 in ωB97M-V, 19.8 in PBE0-D3(BJ) and 86.0 in r²SCAN-D4. As free-energy barriers, in ωB97M-V, 8 differences between them of over 0.2 eV (0.68 on average) were 29% off, and 100% had the right sign. So ωB97M-V missed our pass mark (tenfold, with differences under 50% off and 85% right in sign). No transition metal's rate was checked, nor the slowing at low pressure. These rates aren't in the simulation.", "Ir(MeCp)(chd)": {"fastest_at_400_°C": "Ir(MeCp)(chd) → IrH(chd) + cyclo[C(CH2)CHCHCHCH]", "doubts": ["A cyclic diene can pass its hydrogens to the metal and on to another ligand, or lose them as H2, in several steps, which the total lacks."], "log10 of a ceiling on the calculated channels' forward rate per second at 200, 300 and 400 °C": {"ωB97M-V": [-22.2, -14.9, -9.7], "PBE0-D3(BJ)": [-22.1, -14.8, -9.7], "r²SCAN-D4": [-19.7, -12.8, -7.9], "ωB97M(2)": [-24.3, -16.7, -11.3], "CCSD(T)": [-21.0, -13.8, -8.8]}}, "H2O": {"fastest_at_400_°C": "H2O → OH + H", "log10 of a ceiling on the calculated channels' forward rate per second at 200, 300 and 400 °C": {"ωB97M-V": [-45.4, -36.0, -29.4], "PBE0-D3(BJ)": [-44.1, -35.0, -28.5], "r²SCAN-D4": [-44.1, -34.9, -28.5], "ωB97M(2)": [-45.7, -36.3, -29.6], "CCSD(T)": [-45.7, -36.3, -29.6]}}}}, "simulated_growth": {"about": "Simulated every 25 °C. Growth is the metal's atoms a nm² in the last cycle, and counts from 0.15. It's unlimited, as in chemical vapour deposition, if it's over 30 or if a dose of the precursor by itself still deposits over a quarter as much after 200 to 1,900 s of it, on the shared steps, which lack any traps or routes that this cycle's add. That deposit may then still be changing, by tenfold or more. What one reactant deposits otherwise is named at about that share, and etching is a net loss of the metal. Such rates assume an endless supply of gas. Self-limited growth needn't be saturated, since the cycle may clear the residues that stop a reactant by itself. A window is where growth is self-limited, the metal's share of the deposit is within 9 at.% of the film's, the precursor doesn't go on depositing with its residues, and no foreign solid is named. One is named only if it's favoured at the end of every dose (in unlimited growth, of the precursor's), among the elements and the incomplete set of compounds, nearly all binary, that were calculated. The face also has to hold over one atom a nm² of each of its foreign elements, even if only in whole ligands, so a solid may be favoured within a window too. Of several, the one that gains most for each of its atoms is named, though another may be more stable. All four functionals put every checked deposition from a halide, a carbonyl or RuO4 too far uphill, by about half of its enthalpy's mean size, so a lack of growth, or etching, may be false even where they agree.", "doubt": "As the precursor lands, a ligand already lets go of much of its hold on the metal, so its binding includes that, and its first barriers aren't those of the whole molecule. Whether a search finds such a form is partly chance, and can make similar precursors' binding differ by over 2 eV. The precursor's carbon has no sink in the model's main runs, so any that stays shuts the face, and limits the growth by assumption. A lack of deposition by the precursor alone, or a window's upper end, is therefore no sign that it's stable. In the other limit, if its carbon can also become graphite with no barrier, which may be too easy, the precursor alone first goes on depositing at 325 °C in rev-vdW-DF2. Only bare C atoms and chains become graphite, so any other fragments can jam the face, and delay that by over 100 K.", "rev-vdW-DF2": {"outcomes": {"50 to 225 °C": "no growth of Ir, with solid C favoured", "250 to 650 °C": "self-limited growth"}, "°C": [100, 150, 200, 250, 300, 350, 400], "Ir in a cycle": [0, 0, 0, 2.1, 2.9, 2.9, 2.8], "Ir from the precursor alone, with no sink for its carbon": [0, 0, 0.018, 0, 0, 0, 0], "Ir from the precursor alone, if its residues can form solids, and its carbon graphite, with no barrier": [0, 0, 0.028, 0, 0.027, 4.4, 5.9], "still_changing_in_the_last_cycle": "200 °C", "C left in broken ligands by its first dose": [4.0, 4.1, 7.0, 14, 17, 17, 17], "at_225_°C_where_the_cycles_give_no_growth": {"left_on_each_nm2": {"O*": 7.6, "CCHCC*": 4.1, "CCHCHC*": 0.17}, "most_limiting_step": "CCHCC* → CHC* + C2*, in the dose and purge of H2O. Its barrier on the bare face is 1.47 eV. Made ten times faster both ways, it raises the growth a few cycles later from 0.00011 to 0.00049, the most of 26 tried that pile up no residue. Over the last 20 of 200 more cycles the mean growth is 0.00049 with that haste, and 0.0001 without."}}, "r²SCAN+rVV10": {"outcomes": {"50 to 250 °C": "no growth of Ir, with solid C favoured", "275 to 650 °C": "self-limited growth"}, "°C": [100, 150, 200, 250, 300, 350, 400], "Ir in a cycle": [0, 0, 0, 0, 2.9, 2.9, 2.8], "Ir from the precursor alone, with no sink for its carbon": [0, 0, 0.017, 0, 0, 0, 0], "Ir from the precursor alone, if its residues can form solids, and its carbon graphite, with no barrier": [0, 0, 0.021, 0, 0, 4.1, 4.6], "C left in broken ligands by its first dose": [7.3, 5.0, 4.5, 9.2, 17, 17, 17], "at_250_°C_where_the_cycles_give_no_growth": {"left_on_each_nm2": {"O*": 7.5, "CCHCC*": 3.2, "CCHCHC*": 0.57, "CHCCHCC*": 0.41}, "most_limiting_step": "None was confirmed. Making CHCCHCC* → CHCCHC* + C* ten times faster both ways raises the growth a few cycles later from 0.00033 to 0.002, the most of 24 tried that pile up no residue, but that gain fades. Over the last 20 of 200 more cycles the mean growth is 0.00017 with that haste, and 0.00027 without. No other step was followed so long."}}, "optB88-vdW": {"outcomes": {"50 to 225 °C": "no growth of Ir, with solid C favoured", "250 to 600 °C": "self-limited growth", "625 to 650 °C": "unlimited growth, with solid C favoured"}, "°C": [100, 150, 200, 250, 300, 350, 400], "Ir in a cycle": [0, 0, 0.014, 3.3, 5.5, 4.5, 4.2], "Ir from the precursor alone, with no sink for its carbon": [0, 0, 0.018, 0, 0, 0, 0], "Ir from the precursor alone, if its residues can form solids, and its carbon graphite, with no barrier": [0, 0, 0.026, 0.028, 7.0, 6.9, 12], "still_changing_in_the_last_cycle": "175 to 200 °C", "earlier_cycles_that_did_grow_where_the_last_doesn't,_if_ten_or_more": {"200 °C": 19}, "C left in broken ligands by its first dose": [0.49, 1.3, 2.1, 15, 17, 17, 17], "at_225_°C_where_the_cycles_give_no_growth": {"left_on_each_nm2": {"O*": 7.5, "CCHCC*": 3.6, "CCHCHC*": 0.35, "CHCCHCC*": 0.27}, "most_limiting_step": "cyclo[C(CH2)CHCHCHCH]* → cyclo[C(CH2)CHCHCHCH](g), in the dose and purge of Ir(MeCp)(chd). Its barrier on the bare face is 4.14 eV. Made ten times faster both ways, it raises the growth a few cycles later from 0.0093 to 0.045, the most of 13 tried that pile up no residue. Over the last 20 of 200 more cycles the mean growth is 0.041 with that haste, and 0.0081 without."}}, "RPBE": {"outcomes": {"50 to 150 °C": "no growth of Ir, with solid C favoured", "175 to 200 °C": "no growth of Ir", "225 to 650 °C": "self-limited growth"}, "°C": [100, 150, 200, 250, 300, 350, 400], "Ir in a cycle": [0, 0, 0.037, 1.1, 2.1, 2.1, 1.8], "Ir from the precursor alone, with no sink for its carbon": [0, 0, 0.014, 0.011, 0, 0, 0], "Ir from the precursor alone, if its residues can form solids, and its carbon graphite, with no barrier": [0, 0, 0.021, 0.091, 2.8, 10, 84], "C left in broken ligands by its first dose": [8.3, 8.3, 8.2, 7.9, 9.0, 9.5, 8.4], "at_200_°C_where_the_cycles_give_no_growth": {"left_on_each_nm2": {"O*": 4.9, "CCHCC*": 2.5, "Ir(cyclo[CH2CHCHCHCHCH])*": 0.97, "CHC*": 0.15}, "most_limiting_step": "None was confirmed. Making Ir(cyclo[CH2CHCHCHCHCH])* → Ir* + cyclo[CH2CHCHCHCHCH]* ten times faster both ways raises the growth a few cycles later from 0.036 to 0.16, the most of 29 tried that pile up no residue, but that gain fades. Over the last 20 of 200 more cycles the mean growth is 0.024 with that haste, and 0.025 without. No other step was followed so long."}}, "rev-vdW-DF2, if every adsorbate crowds every other": {"50 to 225 °C": "no growth of Ir, with solid C favoured", "250 °C": "self-limited growth", "275 to 525 °C": "no growth of Ir, with solid C favoured", "550 to 650 °C": "self-limited growth, with solid C favoured"}}, "one_simulated_cycle": {"about": "Cycle 3 of rev-vdW-DF2's simulation at 325 °C, on each nm². Only the largest amounts are given.", "doses": [{"dose": "Ir(MeCp)(chd)", "gases_given_off_less_taken_up": {"H2O(g)": 7.6, "Ir(MeCp)(chd)(g)": -2.9, "C6H6(g)": 2.9, "H2(g)": 2.8, "cyclo[C(CH2)CHCHCHCH](g)": 0.065, "CO2(g)": 0.025}, "left_after_its_purge": {"CCHCC*": 3.5, "CCHCHC*": 0.66, "CCCHCHCC*": 0.061}}, {"dose": "H2O", "gases_given_off_less_taken_up": {"H2(g)": 44, "H2O(g)": -42, "CO2(g)": 17}, "left_after_its_purge": {"O*": 7.7}}]}, "simulated_window_up_to_400_°C": {"rev-vdW-DF2": "250 to 400 °C", "r²SCAN+rVV10": "275 to 400 °C", "optB88-vdW": "250 to 400 °C", "RPBE": "225 to 400 °C", "agreement": "All have one, and share 275 to 400 °C.", "rev-vdW-DF2, if every adsorbate crowds every other": "250 °C", "rev-vdW-DF2, if the steps whose tops weren't found have no barrier": "250 to 400 °C", "what the precursor's own deposition leaves of each window if its carbon can also become graphite with no barrier": {"rev-vdW-DF2": "250 to 300 °C", "r²SCAN+rVV10": "275 to 300 °C", "optB88-vdW": "250 to 275 °C", "RPBE": "225 to 250 °C"}, "caveat": "Within rev-vdW-DF2's window, a long dose of the precursor by itself favours solid C. It might go on decomposing on that solid, which the model can't show, so a real window may end far lower.", "solids_within_a_cycle": "At 325 °C rev-vdW-DF2 favours solid C after Ir(MeCp)(chd), by 0.74 eV an atom. The model keeps such atoms on top, for another dose to remove, so a real film may be less pure, or that solid."}}